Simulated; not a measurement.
{"material": "amorphous Si₇₄P₂₆ oxide", "nominal_atomic_percent": {"O": 68.05, "P": 8.31, "Si": 23.64}, "how_its_cells_were_made": "The learned potential PET-MAD-S 1.6 cooled 6 melts of about 98 atoms (starting temperature 4300 to 4500 K) at 95 to 99 K/ps, with its pressure corrected to DFT's, to 45% of their starting temperature, and then to 300 K in a few ps. VASP, in r²SCAN+rVV10 without spin, then relaxed each glass's atoms and volume at 0 K. Springs kept the hot anions from pairing. So fast a quench leaves more disorder than a real glass has, and the composition may really crystallise or unmix.", "cells": 6, "density": {"method": "The volume that VASP's r²SCAN+rVV10 gave after the learned potential's quench.", "known_error": "It was 4% from the measured density (root mean square) in 45 oxide glasses and dense films.", "caution": "Some of these results are doubtful; see the notes after them.", "g_per_cm3": 2.3, "notes_on_the_results": {"caution": ["In cell 4, 9.4% of the volume lies over 2.2 Å from any atom, where another cell of this glass has 2%. Such holes can put the density, the conductivity and the dielectric constants far under a dense film's."]}}, "thermal_conductivity": {"method": "Calculated by the harmonic theory of Allen and Feldman, in r²SCAN+rVV10 without spin, by our plane-wave PAW DFT code. That relaxed each cell's atoms again at its volume, to 0.003 eV/Å, and found its force constants by perturbation theory, at 500 eV and Γ. They were interpolated to 4×4×4 wavevectors, with the long-ranged forces of the Born charges. A mode's diffusivity sums its couplings to the others by the heat flux, and we gave that sum's delta function a Gaussian's standard deviation of 1.5 to 1.6 meV, which is four spacings of the lower half of the modes. The modes have Bose–Einstein statistics, and the structure is frozen at every temperature. Anharmonicity, the long free paths of sound waves, any electrons' heat and a film's interfaces are left out.", "known_error": "It usually reads low, and it failed its check on films. For about 55 bulk oxide glasses at room temperature, it gave a median 0.8 of the measured value, and 0.65 to 1.1 for eight in ten. About a quarter of those were measured as diffusivities, which we multiplied by our own heat capacities. For 19 oxide and nitride films the median was 0.8 too, but that range was 0.5 to 1.6, and it predicted the changes between one laboratory's films no better than assuming none. In–Zn and In–Ga–Zn oxides read 0.45 to 0.75, and no oxide of Hf or Zr could be checked. Other temperatures are nearly unchecked, and the cold values can be much lower still, as Si₃N₄'s was at 100 K.", "numerical_tests": "In tests on three to fourteen oxide cells each, other k-points, a higher cutoff or HSE06 moved the value at 300 K by under 2%. Twice the atoms moved Al₂O₃'s by 2%, and SiO₂'s by −1 ± 8%. VASP's force constants, with our own sum, agreed within 3% in two cells.", "at_300_k_w_per_m_k": 0.823, "its_standard_error_over_the_cells": 0.03, "by_cell_at_300_k_w_per_m_k": {"1": 0.822, "2": 0.924, "3": 0.868, "4": 0.757, "5": 0.723, "6": 0.843}, "thermal_diffusivity_at_300_k_mm2_per_s": 0.488, "by_temperature_w_per_m_k": {"100 K": 0.407, "150 K": 0.565, "200 K": 0.678, "250 K": 0.76, "300 K": 0.823, "400 K": 0.909, "500 K": 0.964, "600 K": 1.0}}, "minimum_thermal_conductivity": {"method": "Cahill and Pohl's formula, for comparison, with the speeds of sound from Voigt's averages of VASP's r²SCAN+rVV10 elastic constants. For those a learned potential proposed how the ions follow a strain.", "known_error": "For about 75 oxides and nitrides, the value at 300 K was a median 1.0 times the measured one, and 0.7 to 1.6 for eight in ten. Such cells' Young's moduli average about a fifth under the measured ones, so the speeds are probably a tenth low.", "longitudinal_and_transverse_speeds_km_per_s": [5.6, 3.3], "at_300_k_w_per_m_k": 1.0, "at_high_temperature_w_per_m_k": 1.1}, "thermodynamics": {"method": "Our harmonic sums over the same r²SCAN+rVV10 modes of our DFT code, at constant volume.", "known_error": "They weren't checked against measurements. They leave out anharmonicity, expansion, the glass transition and the configurational entropy.", "heat_capacity_j_per_g_k": {"100 K": 0.267, "150 K": 0.414, "200 K": 0.538, "250 K": 0.643, "300 K": 0.731, "400 K": 0.868, "500 K": 0.963, "600 K": 1.03}, "vibrational_entropy_at_300_k_j_per_k_and_mole_of_atoms": 14.4, "zero_point_energy_mev_per_atom": 105.0}, "vibrations": {"method": "Our sums over the same harmonic r²SCAN+rVV10 modes and Allen–Feldman diffusivities of our DFT code, with the cells pooled. A participation ratio is 1 where all atoms share a mode's energy equally.", "known_error": "They weren't checked against measurements. In four cells of various glasses, VASP's wavenumbers agreed within about 5 cm⁻¹ (root mean square). So small a cell describes the lowest band poorly, and overstates a localised mode's participation ratio.", "columns": ["per cent of the modes", "their mean diffusivity in mm²/s", "per cent of the conductivity at 300 K", "their mean participation ratio at Γ", "per cent of the infrared intensity at Γ, by the Born charges of every cell"], "by_wavenumber_per_cm": {"0 to 100": [7.2, 0.785, 19.4, 0.45, 0.1], "100 to 200": [11.1, 0.686, 25.3, 0.49, 0.3], "200 to 300": [10.8, 0.593, 19.9, 0.48, 0.7], "300 to 400": [12.5, 0.448, 15.5, 0.47, 3.2], "400 to 500": [12.2, 0.291, 8.6, 0.45, 11.8], "500 to 600": [6.0, 0.264, 3.3, 0.38, 3.4], "600 to 700": [4.7, 0.363, 2.8, 0.4, 2.5], "700 to 800": [6.6, 0.295, 2.5, 0.3, 4.4], "800 to 900": [6.1, 0.143, 0.9, 0.22, 4.4], "900 to 1000": [2.6, 0.051, 0.1, 0.07, 10.8], "1000 to 1100": [7.4, 0.158, 0.7, 0.18, 37.3], "1100 to 1200": [7.3, 0.234, 0.7, 0.22, 14.3], "1200 to 1300": [3.2, 0.188, 0.2, 0.12, 3.7], "1300 to 1400": [2.1, 0.059, 0.0, 0.04, 3.1], "1400 to 1500": [0.1, 0.003, 0.0, 0.03, 0.1]}}, "dielectric_response": {"method": "Perturbation theory in r²SCAN+rVV10 by our DFT code, on a shifted 2×2×2 mesh, with the ions' part from the harmonic modes at Γ. One soft mode can dominate that part in a cell, so these are medians over every cell.", "known_error": "These weren't themselves checked against measurements. In 356 oxide cells both constants were a median 2% above those of a method in VASP, whose static constant erred by about 25% against measured oxides. That one was 1.6 to 1.8 times too high for five of nine films with much La or Zr, and only 0.4 to 0.6 of the four highest measured constants, those of Nb₂O₅, SrTa₂O₆, LaLuO₃ and a bismuth borate.", "electronic_dielectric_constant": 2.16, "static_dielectric_constant": 4.15, "mean_born_charges_e": {"O": -1.55, "P": 3.36, "Si": 3.29}}, "run_times": ["r²SCAN+rVV10 relaxation, perturbation theory with a field and Allen–Feldman sums in our DFT code, 6 runs (97 to 100 atoms): 372 to 610 s each on 16 vCPUs (AMD EPYC)."]}